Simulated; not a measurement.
{"series": "Capture at the (0/-1) level of Se_As in zinc-blende GaAs, alone and with a neighbouring defect", "what_changes": "the neighbour", "about": "These values are gathered from the members' own records, and the series may have further members that aren't given here. A pair of members is compared in the methods that have both. The methods disagree on it if two put it in opposite orders, each by more than any stated margin, and it's otherwise too close to tell if one is within that margin. Signs are counted likewise. A percentage is null where the mean size is within the margin. Agreement between methods doesn't show that they're right.", "quantities": [{"quantity": "the level above the valence band, in eV", "methods_and_checks": ["DFT, in supercells of 120 to 224 sites, with the screened hybrid HSE06, r²SCAN with 1/ε∞ of exact exchange (DD-r²SCAN), the middle-range hybrid HISS and plain r²SCAN. Each has its own band edges and its own curves, along the line between the two charges' minima. A small v is a vacancy. HSE06's levels passed their lab check, missing 55 measured ones, mostly in Si, Ge and GaN, by 0.13 eV on average (10% of the gap), while HISS's and r²SCAN's failed it. HSE06's differences within a host missed by 0.14 eV, nearly their own mean size, its only three in oxides were about 0.4 eV too shallow, and no gate oxide or silicon nitride was checked."], "members": [{"member": "Se_As–v_Ga", "note": "Its own record has further notes.", "HISS": 0.39, "r²SCAN": 0.06}, {"member": "N_As–Se_As", "note": "0 is never the stable charge. Its own record has further notes. It's outside the gap in r²SCAN.", "HSE06": 1.21, "DD-r²SCAN": 1.13, "HISS": 1.19, "r²SCAN": 1.0}, {"member": "Cu_Ga–Se_As", "DD-r²SCAN": 0.33, "HISS": 0.32, "r²SCAN": 0.21}, {"member": "Ga_As–Se_As", "HSE06": 0.52, "DD-r²SCAN": 0.52, "HISS": 0.64}]}, {"quantity": "the mean of the two charges' relaxation energies, in eV", "methods_and_checks": ["DFT, in supercells of 120 to 224 sites, with the screened hybrid HSE06, r²SCAN with 1/ε∞ of exact exchange (DD-r²SCAN), the middle-range hybrid HISS and plain r²SCAN. Each has its own band edges and its own curves, along the line between the two charges' minima. A small v is a vacancy. These missed their lab check: 20 in HSE06, mostly in GaN, were too large by 0.17 eV on average (53% of their mean), as an offset and not a factor, though changes within a host were good to 28%."], "members": [{"member": "Se_As–v_Ga", "note": "Its own record has further notes. HSE06's, DD-r²SCAN's and r²SCAN's rest on an extended curve."}, {"member": "N_As–Se_As", "note": "0 is never the stable charge. Its own record has further notes. HSE06's, DD-r²SCAN's, HISS's and r²SCAN's rest on an extended curve."}, {"member": "Cu_Ga–Se_As"}, {"member": "Ga_As–Se_As"}]}, {"quantity": "the classical barrier to capturing an electron, in eV, where the level is in the gap and the curves give one under 2.5", "methods_and_checks": ["DFT, in supercells of 120 to 224 sites, with the screened hybrid HSE06, r²SCAN with 1/ε∞ of exact exchange (DD-r²SCAN), the middle-range hybrid HISS and plain r²SCAN. Each has its own band edges and its own curves, along the line between the two charges' minima. A small v is a vacancy. These missed their lab check: half of 16 in HSE06 were 0.12 to 2.3 eV where the measured activation energy is under 0.09, so a high one doesn't show that the real capture is slow."], "members": [{"member": "Se_As–v_Ga", "note": "Its own record has further notes. HSE06's and DD-r²SCAN's rest on an extended curve."}, {"member": "N_As–Se_As", "note": "0 is never the stable charge. Its own record has further notes."}, {"member": "Cu_Ga–Se_As"}, {"member": "Ga_As–Se_As"}]}, {"quantity": "the classical barrier to capturing a hole, in eV, where the level is in the gap and the curves give one under 2.5", "methods_and_checks": ["DFT, in supercells of 120 to 224 sites, with the screened hybrid HSE06, r²SCAN with 1/ε∞ of exact exchange (DD-r²SCAN), the middle-range hybrid HISS and plain r²SCAN. Each has its own band edges and its own curves, along the line between the two charges' minima. A small v is a vacancy. These missed their lab check: half of 16 in HSE06 were 0.12 to 2.3 eV where the measured activation energy is under 0.09, so a high one doesn't show that the real capture is slow."], "members": [{"member": "Se_As–v_Ga", "note": "Its own record has further notes. HSE06's, DD-r²SCAN's, HISS's and r²SCAN's rest on an extended curve.", "HSE06": 0.01, "DD-r²SCAN": 0.01, "r²SCAN": 0.0}, {"member": "N_As–Se_As", "note": "0 is never the stable charge. Its own record has further notes."}, {"member": "Cu_Ga–Se_As", "note": "HSE06's, DD-r²SCAN's, HISS's and r²SCAN's rest on an extended curve."}, {"member": "Ga_As–Se_As", "note": "HSE06's and r²SCAN's rest on an extended curve."}]}]}